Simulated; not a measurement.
{"formula": "NH4BC4N4", "space_group": "I4_1/a", "property": "electric field gradients and quadrupole couplings", "method": {"name": "r²SCAN+rVV10", "program": "dft", "known_error": "In our tests on 74 crystals, 83 quadrupole couplings of various elements lay typically 10% from the measured ones, and within 25% four times in five, though small ones can be far off."}, "notes": ["The gradients are for atoms at rest. Vzz is the tensor's principal value of largest size. A coupling is the size of eQVzz/h, for the isotope's tabulated quadrupole moment Q (Stone, IAEA, INDC(NDS)-0833, 2021). A site's number counts its element's sites in the structure's order.", "Our tests had no ²H, and no ¹⁴N in a molecule. Where water or a CH₃, NH₃ or NH₄ group turns, a measured coupling is an average, and can be far smaller.", "The remaining notes are on the crystal's structure and ground state.", "In a crystal of molecules, the gap in r²SCAN+rVV10 was typically 35 to 45% narrower than by G₀W₀ in our tests."], "structure": {"origin_choice": 2, "cell": {"a": 6.969, "c": 14.326}, "sites": [["C", "16f", 0.1113, 0.1006, 0.1884], ["H", "16f", 0.0776, 0.1592, 0.5829], ["B", "4a", 0, 0.25, 0.125], ["N", "4b", 0, 0.25, 0.625], ["N", "16f", 0.1923, 0.4917, 0.7655]], "relaxed_in": "r²SCAN+rVV10", "starting_structure": "a measured one from the Crystallography Open Database"}, "values": {"sites": {"C": {"Vzz_1e21_V_per_m2": -4.9, "asymmetry": 0.04}, "H": {"Vzz_1e21_V_per_m2": 2.91, "asymmetry": 0.0, "isotope": "2H", "quadrupole_coupling_size_MHz": 0.201, "highest_NQR_line_MHz": 0.151}, "B": {"Vzz_1e21_V_per_m2": 0.0}, "N1": {"Vzz_1e21_V_per_m2": 0.02, "asymmetry": 0.0, "isotope": "14N", "quadrupole_coupling_size_MHz": 0.01, "highest_NQR_line_MHz": 0.008}, "N2": {"Vzz_1e21_V_per_m2": -8.49, "asymmetry": 0.02, "isotope": "14N", "quadrupole_coupling_size_MHz": 4.2, "highest_NQR_line_MHz": 3.17}}}, "ground_state": {"method": "r²SCAN+rVV10", "program": "dft", "energy_above_hull_meV_per_atom": 377, "magnetic_order": "none"}, "notes_on_the_results": {"notes": ["At B, Vzz is under 0.005 in size, and is counted as zero.", "The remaining notes are on the crystal's structure and ground state.", "Its volume ends 7% smaller than in the measured structure from which it began. The calculation leaves out thermal and zero-point expansion."]}, "run_times": {"this_property": ["r²SCAN+rVV10 single point with electric field gradients (28 atoms, 128 k-points): 11 s on 16 vCPUs (Intel Xeon)."]}}